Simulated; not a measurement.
{"formula": "TaSb2", "space_group": "C2/m", "property": "surface energy and work function", "of": {"face": "(2 0 -1)", "termination": "Sb, with Sb at 0.32 Å and Ta at 0.96 Å beneath it as cut"}, "method": {"name": "r²SCAN on a slab", "program": "dft", "known_error": "In our r²SCAN tests, work functions were 0.2 eV too low on average and up to 0.7 (37 faces of 16 crystals), and five elements' mean surface energies within 21% of measurement; compounds' are untested."}, "notes": ["The surface stress is rough: in our test on one face of a metal, it went from 0.8 to 1.9 N/m with the mesh and the thickness.", "The cut breaks 7.5 Ta–Sb (3.00 Å) and 3.7 Sb–Sb (2.80 Å) bonds per nm², for the two new faces together.", "The slab is bare and stoichiometric. A learned potential (PET-OMat) chose its cut and starting positions, from which r²SCAN relaxed it. A reconstruction may have been missed, and no other thickness was tried.", "The values leave out spin–orbit coupling."], "values": {"surface_energy_J_per_m2": 0.8, "work_function_eV": 4.83, "tensile_surface_stress_averaged_over_directions_N_per_m": 1.6, "outer_atoms_move_out_from_slab_middle_A": {"Sb": -0.01}}, "structure": {"cell": {"a": 10.271, "b": 3.69, "c": 8.356, "beta": 120.48}, "sites": [["Ta", "4i", 0.151, 0, 0.1893], ["Sb", "4i", 0.1483, 0, 0.5347], ["Sb", "4i", 0.4048, 0, 0.11]], "relaxed_in": "r²SCAN", "starting_structure": "a calculated one from the Materials Project", "slab": {"atoms": 18, "thickness_A": 15.3, "surface_cell": {"a": 3.69, "b": 7.49, "gamma": 75.7}}}, "ground_state": {"method": "r²SCAN", "program": "dft", "energy_above_hull_meV_per_atom": 0, "magnetic_order": "none"}, "run_times": {"this_property": ["The learned potential PET-OMat, first guess at the structure, which DFT may not use (6 atoms): 10 s on 4 vCPUs (AMD EPYC).", "The learned potential PET-OMat, screening and relaxations of candidate slabs, 3 runs (at most 112 atoms): from 18 s (1 face) to 76 s (13 faces) on 16 vCPUs, summing to 2.0 min.", "r²SCAN relaxation in a fixed cell, 3 runs (cell with vacuum, 5 steps): from 22 s (12 atoms, 100 k-points) to 33 s (24 atoms, 40 k-points) on 16 vCPUs (AMD EPYC), summing to 83 s.", "r²SCAN single point, 6 runs: from 17 s (12 atoms, 225 k-points, cell with vacuum) to 43 s (18 atoms, 120 k-points, cell with vacuum) on 16 vCPUs (AMD EPYC), summing to 2.8 min.", "Together these used 1.7 vCPU-hours.", "These runs were for 3 cuts of its faces together."]}}